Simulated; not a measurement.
{"formula": "BaCu2InSe4", "space_group": "I-42m", "property": "orbital make-up of the electronic states", "method": {"name": "r²SCAN+rVV10, with Löwdin's projections of the states", "program": "our DFT code", "known_error": "In our tests on 61 crystals, our DFT code and VASP agreed within 0.05 eV on a centre and 1 point on a share nine times in ten, but another choice of orbitals often changes a share by 10 to 60% of itself, and typically moves a centre by 0.1 eV, or by 0.3 for an early metal's d and 0.7 for a metal's p."}, "notes": ["Our DFT code projects the states on free atoms' orbitals, made orthogonal by Löwdin's method, and our own script averages over energy, so counts and shares are approximate.", "A shell's centre is the mean energy of the middle 80% of its filled states, over all its element's atoms, and its marks are the means around their 10% and 90% points. Its count includes its share of the bonds, so a formally empty shell has one too.", "Energies are from the Fermi level, and states are counted down to −12 eV, or −17 for Ba 5p, In 5s, In 5p and Se 4p. A shell may have gaps between its marks, so its centre is a mean and needn't be a level. Weight in a distant band can pull a mark far out, and the centre too.", "Densities of states are of both spins, and are converged to about 5%, except beside narrow peaks and in dips. Those at the Fermi level are averaged over about 0.1 eV, so beside a steep edge they take in its tail.", "The rest of the states lies in shells that aren't named, such as most elements' outer s, or in no orbital, as between the atoms. Most metals' empty p shells aren't projected on, so their neighbours' counts and shares take in part of that weight.", "The empty d shell of Ba is projected on for the shares, and not for the counts.", "The d shell of Ba is wide enough to take in part of the neighbours' states, so its weight at the Fermi level can be too high.", "These states are calculated without spin–orbit coupling, which would split Ba 5p, In 5p and Se 4p."], "structure": {"cell": {"a": 6.855, "c": 8.478}, "sites": [["Ba", "2a", 0, 0, 0], ["Cu", "4d", 0, 0.5, 0.25], ["In", "2b", 0, 0, 0.5], ["Se", "8i", 0.2111, 0.2111, 0.3115]], "relaxed_in": "r²SCAN+rVV10", "starting_structure": "a calculated one from the Alexandria database"}, "values": {"filled_shells": {"Ba 5p": {"electrons_per_atom": 6.0, "centre_eV": -12.53, "lower_mark_eV": -13.6, "upper_mark_eV": -11.8}, "Cu 3d": {"electrons_per_atom": 9.7, "centre_eV": -2.23, "lower_mark_eV": -3.5, "upper_mark_eV": -1.2}, "In 5s": {"electrons_per_atom": 1.0, "centre_eV": -6.45, "lower_mark_eV": -13.3, "upper_mark_eV": -3.2}, "In 5p": {"electrons_per_atom": 1.6, "centre_eV": null, "lower_mark_eV": null, "upper_mark_eV": -1.7}, "Se 4p": {"electrons_per_atom": 4.9, "centre_eV": -2.83, "lower_mark_eV": -5.2, "upper_mark_eV": -0.9}}, "states_at_the_fermi_level_per_eV_per_atom": 0.48, "mean_states_per_eV_per_atom_in_ranges_from_the_fermi_level": {"−1.5 to 0 eV": 0.63, "−0.3 to 0 eV": 0.31, "0 to 0.3 eV": 0.32, "0 to 1.5 eV": 0.087}, "shares_at_the_fermi_level_percent": {"Se 4p": 53, "Cu 3d": 35, "Ba 5d": 4, "In 5p": 2, "the rest": 6}, "states_at_the_fermi_level_per_eV_per_atom_of_its_element": {"Ba 5d": 0.14, "Cu 3d": 0.66, "In 5s": 0.011, "In 5p": 0.062, "Se 4p": 0.51}}, "ground_state": {"method": "r²SCAN+rVV10", "program": "our DFT code", "energy_above_hull_meV_per_atom": 84, "magnetic_order": "none"}, "notes_on_the_results": {"notes": ["Part of In 5p lies far down, among the s bands, which pull its lower mark down to −13.4 eV, and can pull its centre too, which comes out at −5.98 eV, so neither is given as a value.", "Within 1.5 eV of the Fermi level the density of states, per eV and atom and averaged over about 0.1 eV, is highest (1.17) at −1.30 eV. Within 1.5 eV of the Fermi level it is lowest (0.002) at +0.90 eV."]}, "run_times": {"this_property": ["Our DFT code, r²SCAN+rVV10 single point with density of states, 2 runs (8 atoms, 8×8×8 k-mesh, 14×14×14 k-mesh for the density of states): 45 to 47 s each on 16 vCPUs (AMD EPYC).", "Of these, the runs added for the analysis of the shells (methods run: r²SCAN+rVV10) used 12 vCPU-minutes.", "Of these, the runs added for the analysis of the Fermi level (methods run: r²SCAN+rVV10) used 13 vCPU-minutes.", "A calculation may also rest on runs that weren't added for it."]}}